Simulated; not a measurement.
{"formula": "Y4CuSe3", "space_group": "I4/mmm", "property": "electric field gradients and quadrupole couplings", "method": {"name": "r²SCAN", "program": "dft", "known_error": "In our tests on 74 crystals, 83 quadrupole couplings of various elements lay typically 10% from the measured ones, and within 25% four times in five, though small ones can be far off."}, "notes": ["The gradients are for atoms at rest. Vzz is the tensor's principal value of largest size. A coupling is the size of eQVzz/h, for the isotope's tabulated quadrupole moment Q (Stone, IAEA, INDC(NDS)-0833, 2021). A site's number counts its element's sites in the structure's order."], "caution": "Some of these results are doubtful; see the notes after them.", "values": {"sites": {"Y1": {"Vzz_1e21_V_per_m2": -3.94, "asymmetry": 0.04}, "Y2": {"Vzz_1e21_V_per_m2": -2.8, "asymmetry": 0.0}, "Cu": {"Vzz_1e21_V_per_m2": 2.61, "asymmetry": 0.0, "Vzz_axis": "along c (towards a neighbouring Y)", "isotope": "63Cu", "quadrupole_coupling_size_MHz": 13.9, "highest_NQR_line_MHz": 6.94}, "Se1": {"Vzz_1e21_V_per_m2": 5.03, "asymmetry": 0.0}, "Se2": {"Vzz_1e21_V_per_m2": -3.3, "asymmetry": 0.0}}}, "structure": {"cell": {"a": 5.766, "c": 11.482}, "sites": [["Y", "4c", 0, 0.5, 0], ["Y", "4e", 0, 0, 0.2444], ["Cu", "2a", 0, 0, 0], ["Se", "2b", 0, 0, 0.5], ["Se", "4d", 0, 0.5, 0.25]], "relaxed_in": "r²SCAN", "starting_structure": "a calculated one, made by putting other elements into a structure from the Materials Project or the Crystallography Open Database and relaxing it with the learned potential PET-OMat"}, "ground_state": {"method": "r²SCAN", "program": "dft", "energy_above_hull_meV_per_atom": 50, "magnetic_order": "none"}, "notes_on_the_results": {"notes": ["By Löwdin's projections, Cu's d orbitals hold 9.69 electrons, and dxy + dx²−y² − (dxz + dyz)/2 − dz² is +0.01, with z along the axis of Vzz. These counts move charge from anions to cations, so they compare only between sites with like neighbours, and to about 0.03 electron. A positive imbalance makes Vzz more positive, but uneven p orbitals, which aren't counted, often outweigh it.", "At Y1, Y2, Se1 and Se2, a coarser mesh of k-points may change the gradient by up to a quarter, or by 0.04 × 10²¹ V/m² where it is small.", "The remaining notes are on the crystal's structure and ground state.", "Another structure of this formula, one from Alexandria in space group Cmmm, lies 20 meV per atom below the crystal."]}, "run_times": {"this_property": ["r²SCAN single point with electric field gradients (8 atoms, 2,025 k-points): 32 s on 16 vCPUs (Intel Xeon).", "r²SCAN single point with electric field gradients (8 atoms, 972 k-points): 40 s on 4 vCPUs (Intel Xeon).", "r²SCAN single point (8 atoms, 432 k-points): 29 s on 4 vCPUs (Intel Xeon).", "Together these used 13 vCPU-minutes."]}}